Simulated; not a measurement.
{"formula": "Ti4Nb3Sn", "space_group": "P4/mmm", "property": "electric field gradients and quadrupole couplings", "method": {"name": "r²SCAN", "program": "dft", "known_error": "In our tests on 74 crystals, none a known magnet or with a U, 83 quadrupole couplings lay typically 10% from the measured ones, but small ones can be far off, and in four salts with nearly degenerate d orbitals Fe's Mössbauer splittings were mostly 1.6 to 3 times too large."}, "notes": ["The gradients are for atoms at rest. Vzz is the tensor's principal value of largest size. A coupling is the size of eQVzz/h, for the isotope's tabulated quadrupole moment Q (Stone, IAEA, INDC(NDS)-0833, 2021). A site's number counts its element's sites in the structure's order.", "Spin–orbit coupling is left out, which can move the gradients at and beside Sn. In our tests it moved some heavy elements' by next to nothing, and Bi's in Bi₂Se₃ by over half.", "The gradients are those of the magnetic state, whose order, uneven filling of the orbitals or slight distortion can give a site a gradient or an asymmetry that the structure's symmetry forbids. Where it makes a site's atoms differ, the largest is given. An NQR line leaves out the hyperfine field of that order, which would split it.", "The remaining notes are on the crystal's structure and ground state.", "r²SCAN can give a metal moments that are too large, or that the real one lacks, and can choose the wrong order."], "caution": "Some of these results are doubtful; see the notes after them.", "structure": {"cell": {"a": 4.646, "c": 6.62}, "sites": [["Ti", "4i", 0, 0.5, 0.2386], ["Nb", "1a", 0, 0, 0], ["Nb", "1b", 0, 0, 0.5], ["Nb", "1c", 0.5, 0.5, 0], ["Sn", "1d", 0.5, 0.5, 0.5]], "relaxed_in": "r²SCAN", "starting_structure": "a calculated one from the Alexandria database"}, "values": {"sites": {"Ti": {"Vzz_1e21_V_per_m2": -1.31, "asymmetry": 0.83, "isotope": "49Ti", "quadrupole_coupling_size_MHz": 7.8, "highest_NQR_line_MHz": 1.55}, "Nb1": {"Vzz_1e21_V_per_m2": 1.93, "asymmetry": 0.0, "Vzz_axis": "along c", "isotope": "93Nb", "quadrupole_coupling_size_MHz": 15.0, "highest_NQR_line_MHz": 2.49}, "Nb2": {"Vzz_1e21_V_per_m2": -10.4, "asymmetry": 0.0, "Vzz_axis": "along c", "isotope": "93Nb", "quadrupole_coupling_size_MHz": 80.3, "highest_NQR_line_MHz": 13.4}, "Nb3": {"Vzz_1e21_V_per_m2": 10.1, "asymmetry": 0.0, "Vzz_axis": "along c", "isotope": "93Nb", "quadrupole_coupling_size_MHz": 78.3, "highest_NQR_line_MHz": 13.1}, "Sn": {"Vzz_1e21_V_per_m2": 0.88, "asymmetry": 0.0}}}, "ground_state": {"method": "r²SCAN", "program": "dft", "energy_above_hull_meV_per_atom": 49, "magnetic_order": "antiferromagnetic"}, "notes_on_the_results": {"notes": ["By Löwdin's projections, Nb1's d orbitals hold 4.49 electrons, and dxy + dx²−y² − (dxz + dyz)/2 − dz² is +0.02, with z along the axis of Vzz; Nb2's d orbitals hold 4.54 electrons, and dxy + dx²−y² − (dxz + dyz)/2 − dz² is −0.08, with z along the axis of Vzz; Nb3's d orbitals hold 4.60 electrons, and dxy + dx²−y² − (dxz + dyz)/2 − dz² is +0.17, with z along the axis of Vzz. These counts move charge from anions to cations, so they compare only between sites with like neighbours, and to about 0.03 electron. A positive imbalance makes Vzz more positive, but uneven p orbitals, which aren't counted, often outweigh it.", "At Ti and Sn, a coarser mesh of k-points may change the gradient by up to a quarter, or by 0.04 × 10²¹ V/m² where it is small.", "Where the asymmetry is near 1, Vzz's sign and axis say little."]}, "run_times": {"this_property": ["r²SCAN single point with electric field gradients, 2 runs (8 atoms, spin-polarised): 71 s (1,280 k-points) and 1.9 min (2,704 k-points) on 16 vCPUs (AMD EPYC).", "r²SCAN single point (8 atoms, 640 k-points, spin-polarised): 2.3 min on 4 vCPUs (AMD EPYC).", "Together these used 58 vCPU-minutes."]}}